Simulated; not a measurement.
{"formula": "Mg3ZnTe4", "space_group": "P-43m", "property": "point defect", "of": {"defect": "interstitial Mg"}, "method": {"name": "r²SCAN+rVV10 supercell at one k-point, searched from several starting structures in PBEsol, corrected for its size, and set against HSE06's band edges", "program": "VASP 6.6.1, with our DFT code for the band edges and the permittivity, and pydefect 0.10.1 for the correction", "known_error": "This sort of defect wasn't checked systematically, but donors' levels deeper than 0.1 eV were 0.4 eV from measured ones on average, and anion vacancies' 0.6 eV; formation energies were 0.5 eV off for Schottky and Frenkel pairs, nearly all in halides, and a like calculation of neutral oxygen vacancies was 0.8 eV off."}, "notes": ["Only a few of its possible places were calculated, so a lower one may have been missed. Only the nearest neighbours are listed, so longer bonds may be left out. HSE06 often makes so wide a gap too narrow, by a few tenths of an eV or, in the widest, by over 2 eV, so levels may lie further from one edge or both than is given, and one just inside the true gap may be missed. The edges' error also passes into the formation energies of charged states, and of those with a shallow or localised carrier.", "The remaining notes are on the crystal's structure and ground state.", "The gap in r²SCAN+rVV10 is typically 20 to 30% too narrow, by our tests.", "With spin–orbit coupling a gap in r²SCAN+rVV10 is usually too narrow, so it needn't be nearer the real one than the gap without."], "caution": "Some of these results are doubtful; see the notes after them.", "values": {"host_band_gap_eV": 2.82, "stable_charges": null, "transition_levels": [{"charges": "+2/+1", "above_valence_band_eV": null, "below_conduction_band_eV": null}, {"charges": "+1/0", "above_valence_band_eV": null, "below_conduction_band_eV": null}], "formation_energy_with_fermi_level_at_valence_band_top_eV": {"+2": -1.23, "+1": null, "0": 3.48}, "formation_energy_with_fermi_level_in_mid_gap_eV": null, "growth_for_these_energies": {"favours_the_defect": "most", "chemical_potentials_from_elements_at_0_K_eV": {"Mg": -0.99}, "in_equilibrium_with": ["the phases into which the crystal would decompose, in its place", "elemental Zn", "solid MgTe from the Materials Project"]}, "opposite_growth": {"chemical_potentials_from_elements_at_0_K_eV": {"Mg": -1.97}, "in_equilibrium_with": ["the phases into which the crystal would decompose, in its place", "solid ZnTe from the Materials Project", "solid MgTe₂ from the Materials Project"], "adds_to_formation_energy_eV": 0.98}, "unpaired_electrons": {"+2": 0, "+1": 1, "0": 0}}, "structure": {"cell": {"a": 6.351}, "sites": [["Mg", "3c", 0, 0.5, 0.5], ["Zn", "1a", 0, 0, 0], ["Te", "4e", 0.242, 0.242, 0.242]], "relaxed_in": "r²SCAN+rVV10", "starting_structure": "a calculated one from the Alexandria database"}, "ground_state": {"method": "r²SCAN+rVV10", "program": "our DFT code", "energy_above_hull_meV_per_atom": 15, "magnetic_order": "none"}, "notes_on_the_results": {"notes": ["Charges from +2 to 0 were calculated, in a supercell of 48 atoms whose images lie 11.0 Å apart. There, at one k-point, VASP relaxed six defect structures with PBEsol, and then, with r²SCAN+rVV10, the best at each charge that the defect held. A relaxation stops, often at its first step in the second functional, once it is predicted to gain under 4 meV more in the first or 8 meV in the second, and that gain is counted. One that runs out of steps may have up to 50 meV left. The size correction (after Kumagai and Oba) uses a static permittivity of 8.0.", "Aligned by the mean electrostatic potential, HSE06's valence-band top lies 0.27 eV below r²SCAN+rVV10's, and its conduction-band bottom 0.15 eV above r²SCAN+rVV10's, whose gap is 2.40 eV with the supercell's settings. These values leave out spin–orbit coupling, which narrows the ground state's gap by 0.26 eV. Unless it is said below, a deep level stays put while those edges move, so its depth changes by that edge's shift.", "The charges' crossing (+2/0) lies 2.35 eV above the valence-band top.", "At a charge of +2, it has 4 Te at 2.75 Å, 2 Zn at 3.30 Å and 2 Mg at 3.35 Å. At a charge of 0, it has 4 Te at 2.98 Å and 6 Mg at 3.19 to 3.23 Å. At a charge of +1 the defect has the localised electron. 35% of its orbital is on one Zn, with 48% in all on four Te nearby. The Zn's 4 bonds to Te, of 2.61 to 2.77 Å, lengthen by between 0.05 and 0.41 Å.", "These energies put the crystal 15 meV per atom above its competing phases, which is within the functional's error, so the chemical potentials are those at which those phases coexist.", "The following capture's numbers are only for information, and aren't settled, since the energy of one of its two charges isn't. At a charge of +1 the defect can capture a hole from the valence-band top, which frees 2.02 eV. The atoms then move, by 9.2 amu^½ Å in mass-weighted distance, and give 0.89 eV to phonons, so the emission peaks at 1.13 eV. Of that relaxation, 0.07 eV is the correction for the cell's size, mostly for the ions' polarisation beyond it. The motion and its forces are only those within the cell. By the forces that set off that motion, the phonons' mean energy is 16 meV, and so the Huang–Rhys factor is 55. That makes the band 0.28 eV wide at half its height in the cold, and 0.51 eV at 300 K. The two states' parabolas cross 0.36 eV up, which is the classical barrier to capture without light. Any error in HSE06's gap passes into these energies.", "No run was made at a negative charge, since the search stops where PBEsol shows no level of the defect's own for more electrons, so such a state isn't ruled out.", "At a charge of +1 the electron is loosely trapped. In our tests such ones came out up to 1.1 eV deeper than in HSE06, so that charge's energy and levels aren't settled. That charge may be the lowest in mid-gap, so the energy there isn't settled.", "These numbers aren't settled, and are only for information. The charges that came out stable are +2, +1 and 0. With the Fermi level at the valence-band top, the formation energy came out at 0.79 eV at a charge of +1. A localised carrier's energy is from an orbital of the distorted cell without it, and moves with its band edge from r²SCAN to HSE06. Counted from the valence-band top, the runs put the level (+2/+1) at 2.02 eV and the level (+1/0) at 2.68 eV. In mid-gap the formation energy came out at 1.59 eV.", "With the Fermi level less than 0.62 eV above the valence-band top its energy is below zero, so it would form until it had pushed the Fermi level back."]}, "run_times": {"this_property": ["Our DFT code, r²SCAN single point, 2 runs (8 atoms): 4 s (32 k-points) and 30 s (256 k-points) on 4 vCPUs (Intel Xeon).", "Our DFT code, r²SCAN single point with band energies, 3 runs (8 atoms): from 7 s (32 k-points, bands at 4 k-points) to 11 s (32 k-points, bands at 19 k-points) on 4 vCPUs (Intel Xeon), summing to 25 s.", "Our DFT code, HSE06 single point (8 atoms, 32 k-points): 23 s on 16 vCPUs (Intel Xeon).", "Our DFT code, r²SCAN DFPT Γ-point phonons, permittivity and Born charges with their ground state (8 atoms, 54 k-points, 96-point k-mesh for the field's response in a reduced basis): 14 min on 4 vCPUs (Intel Xeon).", "pydefect, finite-size charge corrections, 10 runs: 2 s each on 4 vCPUs (Intel Xeon), summing to 20 s.", "Its runs, timed or not, include those on the perfect crystal, and any on an element, but not those behind its hull of competing phases."]}}